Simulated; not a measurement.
{"formula": "Ba8As5Cl", "space_group": "I-4", "property": "effective masses", "method": {"name": "r²SCAN+rVV10 without spin–orbit coupling or phonons, as the bare bands' conductivity masses, averaged over each edge's carriers at 300 K", "program": "The DFT code and BoltzTraP2 26.3.1", "known_error": "In our tests against HSE06 with spin–orbit coupling, r²SCAN's mean masses were 8% off for the electrons of 12 semiconductors and 13% off for the holes of nine, which were mostly too light."}, "notes": ["A carrier's mass is the harmonic mean over directions.", "The distance to the next band is the least at one k-point, among the states within 0.1 eV of the edge.", "The remaining notes are on the crystal's structure and ground state.", "The gap in r²SCAN+rVV10 is typically 20 to 30% too narrow, by our tests."], "values": {"electron_mass_mₑ": 0.63, "electron_masses_by_direction_mₑ": {"in the ab plane": 1.1, "along c": 0.35}, "electron_density_of_states_mass_mₑ": 0.73, "effective_density_of_conduction_states_at_300_K_per_cm3": 1.6e+19, "conduction_bottom_at": "Γ", "distance_to_the_next_conduction_band_eV": 0.05, "hole_mass_mₑ": 1.1, "hole_masses_by_direction_mₑ": {"in the ab plane": 1.2, "along c": 0.87}, "hole_density_of_states_mass_mₑ": 1.8, "effective_density_of_valence_states_at_300_K_per_cm3": 5.8e+19, "valence_top_at": "Γ", "distance_to_the_next_valence_band_eV": 0.0}, "structure": {"cell": {"a": 9.909, "c": 9.901}, "sites": [["Ba", "8g", 0.0686, 0.3135, 0.9348], ["Ba", "8g", 0.0745, 0.1738, 0.3064], ["As", "2a", 0, 0, 0], ["As", "8g", 0.1292, 0.2465, 0.6229], ["Cl", "2c", 0, 0.5, 0.25]], "relaxed_in": "r²SCAN+rVV10", "starting_structure": "a calculated one, made by putting other elements into a structure from the Materials Project or the Crystallography Open Database and relaxing it with the learned potential PET-OMat"}, "ground_state": {"method": "r²SCAN+rVV10", "program": "dft", "energy_above_hull_meV_per_atom": 0, "magnetic_order": "none"}, "run_times": {"this_property": ["r²SCAN+rVV10 single point with band energies, 6 runs (14 atoms, 3×3×3 k-mesh): from 11 s (bands at 20 k-points) to 95 s (bands at 320 k-points) on 16 vCPUs, summing to 4.4 min.", "r²SCAN+rVV10 single point with band energies (14 atoms, 3×3×3 k-mesh, bands at 1 k-point): 15 s on 4 vCPUs (Intel Xeon).", "BoltzTraP2, band interpolation and Boltzmann transport (14 atoms, 7 bands, 572 irreducible k-points): 10 s on 4 vCPUs (AMD EPYC).", "Together these used 72 vCPU-minutes."]}}